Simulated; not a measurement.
{"formula": "RbSnSeS2", "space_group": "P-1", "property": "band gap", "method": {"name": "HSE06, without phonons or spin–orbit coupling, but for the values that name the coupling", "program": "dft", "known_error": "In our tests on 150 semiconductors to which it gave 1 to 4 eV, HSE06 missed the measured gap by 0.3 eV on average, and was up to about 1 eV too narrow in ionic ones."}, "notes": ["HSE06's band edges were sought on its k-mesh, at points where the ground state's bands lie at or near their edges, and where its own levels pointed to a narrower gap. So a place that symmetry doesn't fix is usually taken from those bands, and is only rough.", "The change that spin–orbit coupling makes to the gap is from HSE06 made self-consistent with it.", "Coordinates of k are in the reciprocal axes of the conventional cell."], "caution": "The crystal's structure or ground state is in some doubt; see the notes after the results.", "values": {"band_gap_eV": 2.07, "gap_type": "indirect", "valence_top_at": "zone-boundary point k = (0.5, −0.5, 0)", "conduction_bottom_at": "zone-boundary point k = (0, 0.5, 0)", "least_direct_gap_eV": 2.43, "least_direct_gap_at": "near k = (0.12, −0.41, 0.01)", "band_gap_with_spin_orbit_eV": 2.06, "least_direct_gap_with_spin_orbit_eV": 2.43}, "structure": {"cell": {"a": 6.836, "b": 6.65, "c": 7.762, "alpha": 95.1, "beta": 116, "gamma": 107.86}, "sites": [["Rb", "2i", 0.248, 0.1894, 0.3796], ["Sn", "2i", 0.2182, 0.5191, 0.9234], ["Se", "2i", 0.3309, 0.1889, 0.9396], ["S", "2i", 0.1652, 0.6188, 0.6071], ["S", "2i", 0.2261, 0.6862, 0.2196]], "relaxed_in": "r²SCAN+rVV10", "starting_structure": "a calculated one from the Open Quantum Materials Database"}, "ground_state": {"method": "r²SCAN+rVV10", "program": "dft", "energy_above_hull_meV_per_atom": 15, "band_gap_eV": 1.44, "band_gap_with_spin_orbit_eV": 1.44, "magnetic_order": "none"}, "notes_on_the_results": {"notes": ["The remaining notes are on the crystal's structure and ground state.", "Another structure of this formula, one from OQMD in space group P-1 too but with its atoms arranged differently, lies 10 meV per atom below the crystal."]}, "run_times": {"this_property": ["HSE06 single point with band energies (10 atoms, 60 k-points, bands at 8 k-points): 31 s on 32 vCPUs (Intel Xeon).", "HSE06 single point with band energies (10 atoms, 18 k-points, bands at 3 k-points): 13 s on 16 vCPUs (Intel Xeon).", "HSE06+SOC single point with band energies (10 atoms, 18 k-points, bands at 3 k-points): 68 s on 16 vCPUs (Intel Xeon).", "Together these used 38 vCPU-minutes."]}}